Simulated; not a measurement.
{"formula": "Mg4Ta2O9", "space_group": "P-3c1", "property": "large polarons", "method": {"name": "r²SCAN, by Fröhlich's model and Feynman's solution of it, from the band masses, the Born charges and the vibrations at Γ", "program": "dft", "known_error": "In our tests on six simple semiconductors and halides, the electrons' coupling lay within 20% of the value that follows from measurements in five (listed by Devreese, arXiv:cond-mat/0004497) and was half of it in CuCl (whose measured phonon we took from memory), and holes, edges of d or f bands and compounds of Pb, Bi or Po weren't tested."}, "notes": ["Spin–orbit coupling is left out. Where an edge is made of the levels of Ta, other than s levels, it can change that carrier's mass severalfold, and the other values change with the mass.", "Masses are in electron masses, at the polar phonons' energy from each band edge, and α is the Fröhlich coupling. The model leaves out short-range forces, which can trap a carrier whatever its α.", "The remaining notes are on the crystal's structure and ground state.", "In a wide-gap oxide of Ti, V, Nb, Ta, Mo or W, the gap in r²SCAN is typically 0 to 15% below the measured edge of absorption, by our tests."], "structure": {"cell": {"a": 5.155, "c": 14.029}, "sites": [["Mg", "4d", "1/3", "2/3", 0.0162], ["Mg", "4d", "1/3", "2/3", 0.3094], ["Ta", "4c", 0, 0, 0.1427], ["O", "6f", 0.2885, 0, 0.25], ["O", "12g", 0.0287, 0.3467, 0.9153]], "relaxed_in": "r²SCAN", "starting_structure": "a measured one from the Crystallography Open Database"}, "values": {"electron_frohlich_coupling": 2.95, "electron_polaron_binding_meV": 257, "electron_polaron_mass_m_e": 2.9, "hole_frohlich_coupling": null, "hole_polaron_binding_meV": null, "hole_polaron_mass_m_e": null, "mean_longitudinal_polar_phonon_meV": 84}, "ground_state": {"method": "r²SCAN", "program": "dft", "energy_above_hull_meV_per_atom": 0, "magnetic_order": "none"}, "notes_on_the_results": {"notes": ["ε∞ is 3.59 and ε₀ is 11.9, and 1/ε∞ − 1/ε₀, as a mean over directions, is 0.194. The longitudinal polar modes that screen most lie between 57 and 100 meV.", "Electrons, at Γ: the conductivity mass is 1.6, and α uses ⟨√m⟩² = 1.4. Summed over the polar modes, α is 2.95, and with a mean phonon of 84 meV the length √(ħ/2mω) is 5.7 Å. That is only a few atomic spacings, so the model's values are rough, and the carrier may well trap itself and hop. The polaron is bound by 257 meV, and its mass is 2.9.", "Holes, at K: the conductivity mass is 4.9, and α uses ⟨√m⟩² = 3.5. Summed over the polar modes, α is 4.68, and with a mean phonon of 84 meV the length √(ħ/2mω) is 3.6 Å. The polaron is bound by 419 meV, and its mass is 17. So heavy a carrier, with so short a length, may really be a small polaron, which this model doesn't describe. The band is no ellipsoid, and by a rough estimate its warping could change the polaron's mass by over a fifth. None of these numbers for the holes counts as a value, since in r²SCAN another valley at Γ, or a flat stretch of the band, lies within 0.05 eV of their edge, and the model leaves that out.", "Each band within 0.12 eV of an edge is calculated out to 0.4 Å⁻¹ from it, and interpolated smoothly between the calculated directions. The conductivity mass is from the carriers' mean squared speed in those bands, by Boltzmann's weights. Their kT is set to two fifths of the phonons' energy, so that a parabolic band's current would be carried at that energy.", "For the coupling and the range of masses, a band is taken as a parabola in each direction, which understates α and the polaron's mass where it flattens further out. Where it doesn't reach the phonons' energy, the parabola is fitted where it comes nearest to that, and is rough. In the coupling, a split-off band counts by its Boltzmann factor at 300 K, or is left out if it's over 0.04 eV away and flat in some direction. A polaron's mass is the conductivity mass times the factor that Feynman's whole solution gives for the ellipsoid that best fits its band."]}, "run_times": {"this_property": ["r²SCAN DFPT Γ-point phonons, permittivity and Born charges with their ground state (30 atoms, 36 k-points, 36-point k-mesh for the field's response in a reduced basis): 6.0 min on 16 vCPUs (AMD EPYC).", "r²SCAN single point with band energies, 2 runs (30 atoms, 36 k-points): 9 s (bands at 56 k-points) and 10 s (bands at 70 k-points) on 16 vCPUs (AMD EPYC).", "r²SCAN single point with band energies, 2 runs (30 atoms, 36 k-points, bands at 4 k-points): 6 to 13 s each on 4 vCPUs.", "Together these used 1.7 vCPU-hours."]}}